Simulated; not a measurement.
{"formula": "CaMn5Cl12", "space_group": "C2/m", "property": "Bader charges", "method": {"name": "r²SCAN+U+rVV10 (U = 1.7 eV on Mn), with Bader's analysis of the density", "program": "our DFT code", "known_error": "In our tests on over 100 crystals, our DFT code's and VASP's mean charges of an element differed by 0.01 e in the median, and by about 0.3 e at most, in perchlorates, where our DFT code's match a calculation with all the electrons."}, "notes": ["A Bader charge is not an oxidation state: in a salt it's usually smaller, and in an alloy it also counts how the atoms share the space.", "Our own script averages the atoms' charges, and gives any maximum of the density on a bond between two like atoms of a non-metal or metalloid to those atoms.", "The remaining notes are on the crystal's structure and ground state.", "In our tests on five chlorides and bromides, the gap in r²SCAN with a U was up to 1.5 eV too narrow.", "r²SCAN+U+rVV10 can choose the wrong magnetic order, or give one to a crystal that really has none."], "caution": "The crystal's structure or ground state is in some doubt; see the notes after the results.", "values": {"mean_charges_e": {"Ca": 1.58, "Mn": 1.45, "Cl": -0.74}, "mean_basin_volumes_Å3": {"Ca": 12.7, "Mn": 11.4, "Cl": 29.4}}, "structure": {"cell": {"a": 6.492, "b": 11.245, "c": 11.813, "beta": 100.55}, "sites": [["Ca", "2a", 0, 0, 0], ["Mn", "2d", 0, 0.5, 0.5], ["Mn", "4g", 0, 0.3334, 0], ["Mn", "4h", 0, 0.1666, 0.5], ["Cl", "4i", 0.1268, 0, 0.3816], ["Cl", "4i", 0.3124, 0, 0.8769], ["Cl", "8j", 0.1279, 0.3336, 0.3829], ["Cl", "8j", 0.2177, 0.1767, 0.1232]], "relaxed_in": "r²SCAN+U+rVV10 (U = 1.7 eV on Mn)", "starting_structure": "a calculated one from the Alexandria database"}, "ground_state": {"method": "r²SCAN+U+rVV10", "program": "our DFT code", "energy_above_hull_meV_per_atom": 12, "magnetic_order": "ferrimagnetic", "kind_of_order_is_decided_in_this_method": false}, "notes_on_the_results": {"notes": ["The remaining notes are on the crystal's structure and ground state.", "The magnetic order is undecided, since the lowest states are too close to rank with confidence."]}, "run_times": {"this_property": ["Our DFT code, r²SCAN+U+rVV10 single point with Bader charges (18 atoms, 96 k-points, spin-polarised): 67 s on 16 vCPUs (Intel Xeon)."]}}